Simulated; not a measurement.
{"formula": "PtAg15", "space_group": "P-6m2", "property": "plasma frequency and Fermi velocity", "method": {"name": "r²SCAN", "program": "The DFT code and BoltzTraP2 26.3.1", "known_error": "In our tests on 28 metals, its plasma frequencies missed the measured ones by 13% in the median and were mostly too high, most of all in the magnets Fe and FeSn, at 1.7 and 2.6 times the measured."}, "notes": ["BoltzTraP2 interpolated the bands from 1000 irreducible k-points. The sums over the Fermi surface are at 300 K, without spin–orbit coupling. The plasma frequency is Drude's, unscreened. All electrons are taken to have one mean free path λ, which isn't calculated. Correlations that make electrons heavier are left out."], "structure": {"cell": {"a": 5.776, "c": 9.49}, "sites": [["Pt", "1a", 0, 0, 0], ["Ag", "1b", 0, 0, 0.5], ["Ag", "2h", "1/3", "2/3", 0.252], ["Ag", "3j", 0.4994, 0.5006, 0], ["Ag", "3k", 0.5008, 0.4992, 0.5], ["Ag", "6n", 0.8343, 0.1657, 0.2479]], "relaxed_in": "r²SCAN", "starting_structure": "a calculated one from the Alexandria database"}, "values": {"plasma_frequency_eV": 6.94, "rms_fermi_velocity_1e5_m_per_s": 11.0, "resistivity_times_mean_free_path_1e-16_ohm_m2": 11.9, "lowest_plasma_frequency_eV": 6.46, "highest_plasma_frequency_eV": 7.81, "resistivity_times_mean_free_path_along_best_axis_1e-16_ohm_m2": 10.1, "resistivity_times_mean_free_path_along_worst_axis_1e-16_ohm_m2": 13.1}, "ground_state": {"method": "r²SCAN", "program": "dft", "energy_above_hull_meV_per_atom": 7, "magnetic_order": "none"}, "notes_on_the_results": {"notes": ["The plasma frequency is 6.46 eV in the ab plane and 7.81 along c, with a root mean square of 6.94. On their own k-mesh, these sums have 0.26 states per eV and atom at the Fermi level.", "The resistivity times λ is 13.1 × 10⁻¹⁶ Ω m² in the ab plane and 10.1 along c, with a harmonic mean of 11.9."]}, "run_times": {"this_property": ["r²SCAN single point with band energies, 10 runs (16 atoms, 245 k-points): from 25 s (bands at 76 k-points) to 5.2 min (bands at 500 k-points) on 16 vCPUs, summing to 14 min.", "BoltzTraP2, band interpolation and Boltzmann transport, 5 runs (16 atoms, 7 bands): from 13 s (30 irreducible k-points) to 22 s (1,000 irreducible k-points) on 4 vCPUs (Intel Xeon), summing to 81 s.", "Together these used 3.9 vCPU-hours."]}}